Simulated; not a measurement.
{"formula": "CaZrGeO5", "space_group": "P-1", "property": "barrier to an ion's migration", "of": {"ion": "Ca", "charge": 2, "mechanism": "interstitial", "path": "the easiest"}, "method": {"name": "r²SCAN in a supercell, on paths from nudged elastic bands in the learned potential PET-MAD", "program": "The DFT code, with UPET 0.3.1 and ASE 3.30 for the paths", "known_error": "For insulators' own interstitials we have compared only four barriers with measurements, and plain r²SCAN was 0.2 to 0.4 eV too low for F in three fluorites, and 0.06 for Ag in AgBr."}, "notes": ["The barrier is the least energy, above the lowest form of one isolated interstitial, at which the hops that were found join into an endless path. The energy to make the interstitial, its binding to other defects, and zero-point motion are left out.", "The supercell has 64 atoms and repeats every 8.4 Å, with the crystal's lattice held. The interstitial is made by adding Ca²⁺, against a uniform background charge, so no polaron goes with it.", "The potential's own figures and the hops' lengths come from structures that the learned potential PET-MAD relaxed and DFT didn't. The potential was trained on r²SCAN, and has no notion of charge.", "Within one search, any second potential only recalculates the energies, with no atom moved, and its figures aren't given here.", "The search follows a limited number of forms and hops, and can miss a lower path.", "Fixed settings of the search for hops, unless a run says otherwise: BFGS relaxes the defect's forms to 0.015 eV/Å or for 150 steps, whichever comes first. Each hop is first relaxed halfway along, in up to 5 of the roomiest ways past the atoms in between. Only hops that may bear on a barrier, and a few more, get a band, by one of those ways. Another way gets one only if its middle lies below that band's top, so a lower way can be missed. A band starts with 5 to 9 images between its ends, and has springs of 1 eV/Å² and the improved tangent. FIRE moves it to 0.3 eV/Å or for 25 steps, and then, with its top image climbing and looser limits for the others, to 0.04 eV/Å or for 80 steps. A band that passes a resting place is split there. A top image that hasn't settled is then moved on its own, by BFGS. A hop is given up if its ends relax to other places, if over 0.12 eV/Å is left on its top image, or if an atom jumps over 2.2 Å between images. In a larger cell BFGS relaxes each form and saddle to 0.01 eV/Å or for 110 steps, with a saddle kept from moving along its unstable mode, or along its band if none is found. It counts as lost there if its fastest atom's distance to one of its 4 nearest neighbours changes by over 0.3 Å. Any band still running 120 minutes into the search is stopped, and so is any relaxation at 180 minutes.", "Fixed settings of the denser bands in PET-MAD: up to 12 hops that still have no saddle, and may decide the easiest path or the barrier that was asked for, get such bands from two starts, and keep the lower. Those have 7 to 35 images between their ends, whatever number the run has set, and springs of 5 eV/Å². FIRE moves them whole for up to 250 steps, and only then do their top images climb, by BFGS. They are given up 220 minutes into the search, and in this potential the search's other two limits on time are 180 minutes longer than usual.", "Fixed settings of DFT's correction of a hop: it takes up to 10 quasi-Newton steps, which start from the potential's force constants and move no atom over 0.2 Å. They end once the next is predicted to change the energy by under 0.02 eV, or 0.06 after the last that is allowed, and that change is added. A saddle whose first forces reach 0.15 eV/Å (rms) is also tested by a step off it, if any step is left.", "The remaining notes are on the crystal's structure and ground state.", "The gap in r²SCAN is typically 20 to 30% too narrow, by our tests."], "caution": "Some of these results are doubtful; see the notes after them.", "values": {"barrier_eV": 0.8, "path_crosses_the_crystal": "along c", "hops_calculated_in_DFT": [{"between": "form A and form C", "atoms_move_by_Å": [1.46, 0.97], "saddle_above_the_lowest_form_eV": 0.61}, {"between": "form B and form C", "atoms_move_by_Å": [1.46, 1.37], "saddle_above_the_lowest_form_eV": 0.61}, {"between": "form A and form C", "atoms_move_by_Å": [3.16, 1.8, 1.44], "saddle_above_the_lowest_form_eV": 0.69}, {"between": "form B and form C", "atoms_move_by_Å": [3.16, 2.18, 1.44], "saddle_above_the_lowest_form_eV": 0.69}, {"between": "form A and form B", "length_Å": 2.92, "direction": "along [201]", "saddle_above_the_lowest_form_eV": 0.8}, {"between": "form B and form B", "length_Å": 2.39, "saddle_above_the_lowest_form_eV": 0.8}, {"between": "form A and form A", "length_Å": 3.54, "saddle_above_the_lowest_form_eV": 0.8}, {"between": "form A and form C", "atoms_move_by_Å": [3.43, 1.46], "saddle_above_the_lowest_form_eV": 0.8}, {"between": "form B and form C", "atoms_move_by_Å": [2.73, 1.46], "saddle_above_the_lowest_form_eV": 0.8}], "energy_above_the_lowest_form_eV": {"form B": 0.0, "form A": 0.0, "form C": 0.56}, "neighbours_of_the_moving_ion": {"at_the_limiting_saddle": "4 O at 2.10 to 2.27 Å and 1 Ge at 2.64 Å", "nearest_other_atom_there": "Ca at 2.92 Å", "nearest_O_there_had_they_not_moved": "1.71 to 2.60 Å"}, "by_the_learned_potential_alone": {"barrier_without_size_correction_eV": null, "energies_along_the_limiting_hop_without_size_correction_eV": [0.03, 0.09, 0.62, 0.82, 0.51, 0.15, 0.03], "limiting_hop_bows_by_Å": 0.8}}, "structure": {"cell": {"a": 5.579, "b": 5.79, "c": 7.469, "alpha": 104.42, "beta": 101.78, "gamma": 107.29}, "sites": [["Ca", "2i", 0.3462, 0.6811, 0.2052], ["Zr", "1a", 0, 0, 0], ["Zr", "1b", 0, 0, 0.5], ["Ge", "2i", 0.3148, 0.6747, 0.7508], ["O", "2i", 0.0734, 0.6627, 0.8728], ["O", "2i", 0.1028, 0.9303, 0.2509], ["O", "2i", 0.2829, 0.3748, 0.6045], ["O", "2i", 0.3112, 0.891, 0.6251], ["O", "2i", 0.3975, 0.2459, 0.0567]], "relaxed_in": "r²SCAN", "starting_structure": "a calculated one from the Materials Project"}, "ground_state": {"method": "r²SCAN", "program": "dft", "energy_above_hull_meV_per_atom": 10, "magnetic_order": "none"}, "notes_on_the_results": {"notes": ["As the potential relaxes it in this supercell, without DFT, the interstitial can rest in several forms. Form A is at (0.22, 0.53, 0.37), with 6 O at 2.25 to 2.53 Å, 1 more O at 2.87 Å, 3 Ge at 2.92 to 3.13 Å and 1 Ca at 2.81 Å. Form B, which is 0.03 eV higher, is at (0.29, 0.44, 0.39), with 5 O at 2.14 to 2.44 Å, 1 more O at 2.63 Å, 3 Ge at 2.90 to 3.18 Å, 2 Zr at 3.18 to 3.22 Å and 1 Ca at 2.79 Å. Form C, which is 0.59 eV higher, is a pair of Ca atoms 2.77 Å apart, in place of one on a site of Ca.", "The potential's figures are counted from its own lowest form, which it puts 0.03 eV below the one that is lowest in r²SCAN.", "The barrier isn't corrected for the strain between the defect and its periodic copies, which is often worth 0.1 eV. The potential's correction, from a cell of 320 atoms (16.1 Å), wasn't applied, since its energies shift there against each other by up to 0.38 eV, which is more than strain would explain, so the cell's size may matter more than usual. With the larger cell's energies, the potential's own barrier would go from 0.82 to 0.88 eV. No elastic band was run there, and its forms and saddles were only relaxed again, so one of them may have turned into another.", "On the potential's interstitial and saddle, r²SCAN found forces of 0.10 eV/Å (rms). Relaxing them in r²SCAN moved atoms by up to 0.07 Å. That took 1 step for the interstitial and 1 step for the saddle.", "Of 40 candidate hops, the potential has a finished band for 31. The search dropped 2 of the 40 beforehand, for lying over about 5 eV halfway or for sliding to another resting place. With no correction for the cell's size, it has the limiting hop's top at 0.82 eV. The lowest hops that this calculation left to the potential are one from form A to form A, of 5.05 Å, with its top at 1.59 eV; one from form C to form C, in which 3 atoms move together, by 3.20, 1.46 and 1.46 Å, at 1.59 eV; one from form A to form C, in which 2 atoms move together, by 4.12 and 1.46 Å, at 1.59 eV. Those with no finished band include one from form A to form B, of 0.75 Å, whose roughly relaxed middle lies at 0.06 eV.", "No barrier is given for all three directions, since one candidate hop's saddle wasn't reached or wasn't sought, and the learned potential's rough energy halfway along it, 0.06 eV in this supercell, leaves open that this hop gives a lower path, once 0.28 eV is allowed for that energy's error.", "The potential's own barrier has no value, since the top of a hop that may decide the barrier changes from 0.70 to 0.88 eV between supercells of 64 and 320 atoms. Taken as they stand, its energies give 0.82 eV in this supercell."]}, "run_times": {"this_property": ["The learned potential PET-MAD, relaxations and nudged elastic bands for an interstitial's hops, then single points of the smaller cell in PET-OMat (65 atoms, at least 31 paths, minima and saddles relaxed again with 321 atoms): 2.9 h on 16 vCPUs (AMD EPYC).", "The learned potential PET-MAD, finite-difference Hessian to precondition DFT's steps, 12 runs (65 atoms): 68 to 83 s each on 4 vCPUs (AMD EPYC), summing to 16 min.", "r²SCAN single point, 24 runs (65 atoms, 1 k-point, charged cell): 14 to 18 s each on 4 vCPUs (AMD EPYC), summing to 6.5 min.", "Together these used 48 vCPU-hours."]}}